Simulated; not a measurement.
{"formula": "V4O3F9", "space_group": "P1", "property": "orbital make-up of the electronic states", "method": {"name": "r²SCAN+U (U = 1 eV on V), with Löwdin's projections of the states", "program": "our DFT code", "known_error": "In our tests on eleven compounds of Cr to Ni, VASP's U, which acts on other orbitals than our DFT code's, gave the d states 1 to 9 points more of the valence edge, in one made the lowest empty state another band's, and moved the d states' centre up by up to 0.4 eV and the anion's p down by up to 0.6 in the five where those were compared, while another choice of orbitals often changes a share by 10 to 60% of itself."}, "notes": ["Our DFT code projects the states on free atoms' orbitals, made orthogonal by Löwdin's method, and our own script averages over energy, so counts and shares are approximate.", "A shell's centre is the mean energy of the middle 80% of its filled states, over all its element's atoms, and its marks are the means around their 10% and 90% points. Its count includes its share of the bonds, so a formally empty shell has one too.", "What a shell has below the lowest energy that is counted, as in the 2s bands of N, O and F, is left out, so its count can be short.", "Energies are from the valence-band top, and states are counted down to −12 eV. A shell may have gaps between its marks, so its centre is a mean and needn't be a level. Weight in a distant band can pull a mark far out, and the centre too.", "The U lowers the filled states of the shell that it acts on and raises the empty ones, so these figures depend on its size.", "The shares of the highest filled and the lowest empty state are means over any states that are degenerate with them. Those within 0.3 eV can differ, since a flatter band nearby can outweigh that state.", "The rest of the states lies in shells that aren't named, such as most elements' outer s, or in no orbital, as between the atoms. Most metals' empty p shells aren't projected on, so their neighbours' counts and shares take in part of that weight.", "The remaining notes are on the crystal's structure and ground state.", "In our tests on five chlorides and bromides, the gap in r²SCAN with a U was up to 1.5 eV too narrow. We have tested no fluoride, whose gap may be several eV too narrow.", "r²SCAN+U can choose the wrong magnetic order, or give one to a crystal that really has none."], "caution": "The crystal's structure or ground state is in some doubt; see the notes after the results.", "values": {"filled_shells": {"V 3d": {"electrons_per_atom": 2.9, "centre_eV": -3.5, "lower_mark_eV": -6.6, "upper_mark_eV": -0.3}, "O 2p": {"electrons_per_atom": 4.6, "centre_eV": -3.92, "lower_mark_eV": -5.9, "upper_mark_eV": -2.7}, "F 2p": {"electrons_per_atom": 5.6, "centre_eV": -4.92, "lower_mark_eV": -6.6, "upper_mark_eV": -3.3}}, "shares_within_0.3_eV_of_the_valence_band_top_percent": {"V 3d": 80, "F 2p": 15, "O 2p": 4, "the rest": 1}, "shares_within_0.3_eV_of_the_conduction_band_bottom_percent": {"V 3d": 78, "O 2p": 16, "F 2p": 5, "the rest": 1}, "shares_of_the_highest_filled_state_percent": {"V 3d": 78, "F 2p": 16, "O 2p": 5, "the rest": 1}, "shares_of_the_lowest_empty_state_percent": {"V 3d": 79, "O 2p": 15, "F 2p": 5, "the rest": 2}, "other_spins_edge_below_the_valence_band_top_eV": 2.27, "other_spins_edge_above_the_conduction_band_bottom_eV": 0.89, "top_and_bottom_have_opposite_spins": false}, "structure": {"cell": {"a": 5.123, "b": 5.282, "c": 17.053, "alpha": 88.71, "beta": 81.69, "gamma": 61.14}, "sites": [["V", "1a", 0, 0, 0], ["V", "1a", 0.01, 0.5384, 0.495], ["V", "1a", 0.2757, 0.8837, 0.6299], ["V", "1a", 0.3136, 0.3588, 0.1233], ["V", "1a", 0.5011, 0.2707, 0.7432], ["V", "1a", 0.5595, 0.7273, 0.2544], ["V", "1a", 0.77, 0.6521, 0.8756], ["V", "1a", 0.7842, 0.1328, 0.3747], ["O", "1a", 0.3091, 0.6154, 0.6867], ["O", "1a", 0.3539, 0.0924, 0.7056], ["O", "1a", 0.6739, 0.1828, 0.086], ["O", "1a", 0.7313, 0.4636, 0.3116], ["O", "1a", 0.8396, 0.8017, 0.4372], ["O", "1a", 0.8671, 0.8181, 0.9584], ["F", "1a", 0.1808, 0.2259, 0.0412], ["F", "1a", 0.1963, 0.4373, 0.8361], ["F", "1a", 0.2059, 0.9387, 0.336], ["F", "1a", 0.2205, 0.716, 0.5369], ["F", "1a", 0.2396, 0.2009, 0.5596], ["F", "1a", 0.2422, 0.7055, 0.0657], ["F", "1a", 0.3083, 0.0659, 0.1905], ["F", "1a", 0.3434, 0.5531, 0.2136], ["F", "1a", 0.3504, 0.8703, 0.9141], ["F", "1a", 0.3621, 0.3257, 0.4135], ["F", "1a", 0.6904, 0.4716, 0.7881], ["F", "1a", 0.7059, 0.6944, 0.5877], ["F", "1a", 0.7129, 0.9768, 0.2846], ["F", "1a", 0.744, 0.9584, 0.8084], ["F", "1a", 0.7986, 0.341, 0.9388], ["F", "1a", 0.8469, 0.1279, 0.6589], ["F", "1a", 0.8484, 0.2951, 0.4645], ["F", "1a", 0.8621, 0.592, 0.1622]], "relaxed_in": "r²SCAN+U (U = 1 eV on V)", "starting_structure": "a calculated one from the Materials Project"}, "ground_state": {"method": "r²SCAN+U", "program": "our DFT code", "energy_above_hull_meV_per_atom": 3, "magnetic_order": "ferromagnetic", "kind_of_order_is_decided_in_this_method": false}, "notes_on_the_results": {"notes": ["The remaining notes are on the crystal's structure and ground state.", "The magnetic order is undecided, since the lowest states are too close to rank with confidence.", "The electrons with a U may settle in several states, and this is the lowest that a search found in this cell."]}, "run_times": {"this_property": ["Our DFT code, r²SCAN+U single point with density of states (32 atoms, 147 k-points, 624-point k-mesh for the density of states, spin-polarised): 22 min on 16 vCPUs (Intel Xeon)."]}}